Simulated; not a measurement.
{"formula": "Sr3W2O9", "space_group": "C2/c", "property": "point defect", "of": {"defect": "O vacancy", "site": ["O", "8f", 0.158, 0.0075, 0.4061]}, "method": {"name": "DD-RSH-CAM supercell at one k-point, with the atoms held where r²SCAN left them after a search in PBEsol, and corrected for its size", "program": "VASP 6.6.1, with our DFT code for the band gap and the permittivities, and pydefect 0.10.1 for the correction", "known_error": "Seven anion vacancies' levels were 0.2 eV from measured ones on average."}, "notes": ["Charges from +2 to 0 were calculated, in a supercell of 84 atoms whose images lie 9.7 Å apart. There, at one mean-value k-point, away from Γ, VASP relaxed seven defect structures with PBEsol, and then, with r²SCAN, the best at each charge that the defect held. A relaxation stops, often at its first step in the second functional, once it is predicted to gain under 4 meV more in the first or 8 meV in the second, and that gain is counted. One that runs out of steps may have up to 50 meV left. The size correction (after Kumagai and Oba) uses a static permittivity of 20 to 72 by axis. Of three sites it is on the one that is lowest at a charge of +2, by 0.01 and 0.05 eV in PBEsol. Its other charges were started only there, and on another site its levels may differ. Of the five sites that O has, only three were calculated.", "Only the nearest neighbours are listed, so longer bonds may be left out.", "The remaining notes are on the crystal's structure and ground state.", "The measured crystal that matches it was made under high pressure, and may be only metastable at normal pressure.", "In a wide-gap oxide of Ti, V, Nb, Ta, Mo or W, the gap in r²SCAN is typically 0 to 15% below the measured edge of absorption, by our tests."], "caution": "Some of these results are doubtful; see the notes after them.", "values": {"host_band_gap_eV": 5.46, "stable_charges": [2, 1, 0], "further_charges_may_be_stable": true, "transition_levels": [{"charges": "+2/+1", "above_valence_band_eV": 4.39, "below_conduction_band_eV": 1.07}, {"charges": "+1/0", "above_valence_band_eV": 4.62, "below_conduction_band_eV": 0.83}]}, "structure": {"cell": {"a": 9.666, "b": 5.585, "c": 13.778, "beta": 103.15}, "sites": [["Sr", "4e", 0, 0.2405, 0.25], ["Sr", "8f", 0.1036, 0.2517, 0.5629], ["W", "8f", 0.1988, 0.259, 0.844], ["O", "4e", 0, 0.7472, 0.25], ["O", "8f", 0.1163, 0.2061, 0.0906], ["O", "8f", 0.1202, 0.4829, 0.9124], ["O", "8f", 0.158, 0.0075, 0.4061], ["O", "8f", 0.2441, 0.4295, 0.2614]], "relaxed_in": "r²SCAN", "starting_structure": "a measured one from the Crystallography Open Database"}, "ground_state": {"method": "r²SCAN", "program": "our DFT code", "energy_above_hull_meV_per_atom": 17, "magnetic_order": "none"}, "notes_on_the_results": {"notes": ["VASP then ran DD-RSH-CAM on four of the defect's structures and on the perfect cell, with the atoms held. Those are the states that were stable in r²SCAN or might become so, and the hybrid hasn't tested any other charge. The valence-band top is the perfect cell's highest level, moved by r²SCAN's step from its k-point to the true top, and the gap of 5.5 eV is DD-RSH-CAM's by our DFT code. These values leave out spin–orbit coupling, which narrows the ground state's gap by 0.07 eV. DD-RSH-CAM's share of exact exchange falls from 100% at short range to 23% at long range, which is the inverse of the crystal's electronic permittivity, and is half way between at 0.3 Å. Where a band edge is made of d levels whose shell isn't full, DD-RSH-CAM's gap can be far too wide: by 1 to 3 eV in the monoxides from MnO to NiO (Liu et al., 2020, J. Phys.: Condens. Matter 32, 015502). In our tests it is 0.7 eV too wide in TiO₂, whose shell is empty, and in LiCoO₂, whose cobalt has no moment, it is 6.5 eV where HSE06 gives 4.2.", "As the Fermi level rises through the gap, the defect's charge goes from +2 to +1, then 0. (+2/+1) lies 4.39 eV above the valence-band top and 1.07 eV below the conduction-band bottom. (+1/0) lies 4.62 eV above the valence-band top and 0.83 eV below the conduction-band bottom. No negative state was found to be stable in the gap.", "Counting from the valence-band top, the study from r²SCAN's energies, in HSE06's gap of 4.3 eV, has (+2/+1) at 3.42 eV; (+1/0) unsettled at 4.21 eV. That puts (+2/+1) 0.87 eV below HSE06's conduction-band bottom. That study's energy at a charge of +1 isn't plain r²SCAN's, whose self-interaction tends to spread a carrier. The trapped electron's energy is taken from its orbital, as calculated in the same structure without that carrier.", "At a charge of +2, one O atom nearby moves 1.1 Å, to lie between two empty sites, and then has 2 W at 1.88 to 2.50 Å and 2 Sr at 2.54 to 2.61 Å, while 2 other O atoms move 0.7 Å. At a charge of +1, with one unpaired electron and 77% of the atoms' spin on one W, its nearest W (at first 1.80 Å away) moves about 0.1 Å outwards. At a charge of 0, its nearest W (at first 1.80 Å away) moves about 0.1 Å inwards.", "At a charge of +2, DD-RSH-CAM leaves a force of 1.0 eV/Å, net of any in the perfect cell, on an atom, so that state might gain up to some tenths of an eV by relaxing. With self-interaction taken out, the study in r²SCAN traps an electron 0.87 eV from the conduction-band bottom, at a charge of +1. Methods can differ by half an eV or more on such a carrier, even on one structure.", "No run was made at a negative charge, since the search stops where PBEsol shows no level of the defect's own for more electrons, so such a state isn't ruled out.", "The charge +1 is stable by only 0.12 eV, which is within this method's error, so it may not be stable at all."]}, "run_times": {"this_property": ["Our DFT code, r²SCAN DFPT permittivity and Born charges with their ground state (28 atoms, 30 k-points, further k-points of its own for the field's response): 34 s on 16 vCPUs (AMD EPYC).", "Our DFT code, RPA@r²SCAN dielectric matrix at one q-point with its ground state (28 atoms, 3 k-points, 1,511 empty bands, 150 eV screening cutoff): 60 s on 16 vCPUs (AMD EPYC).", "Our DFT code, DD-RSH-CAM single point (28 atoms, 15 k-points): 94 s on 16 vCPUs (AMD EPYC).", "Our DFT code, DD-RSH-CAM's screened stand-in single point with band energies (28 atoms, 15 k-points, bands at 5 k-points): 2.9 min on 16 vCPUs (AMD EPYC).", "Our DFT code, r²SCAN single point (28 atoms, 30 k-points): 15 s on 4 vCPUs (Intel Xeon 6975P-C).", "Our DFT code, HSE06 single point with band energies (28 atoms, 15 k-points, bands at 5 k-points): 2.0 min on 16 vCPUs (AMD EPYC).", "Our DFT code, r²SCAN single point with band energies (28 atoms, 54 k-points, bands at 4 k-points): 16 s on 4 vCPUs (AMD EPYC 9R45).", "Our DFT code, r²SCAN DFPT Γ-point phonons, permittivity and Born charges with their ground state (28 atoms, 30 k-points, further k-points of its own for the field's response): 6 s on one H100 GPU.", "Our DFT code, r²SCAN DFPT Γ-point phonons with their ground state (28 atoms, 120 k-points): 3.7 min on 16 vCPUs (Intel Xeon).", "pydefect, finite-size charge corrections, 14 runs: 2 to 4 s each on 4 vCPUs (AMD EPYC), summing to 39 s.", "Its runs, timed or not, include those on the perfect crystal, and the semilocal search for the defect's structures."]}}